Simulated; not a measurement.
{"formula": "ThPt2B2C", "space_group": "I4/mmm", "property": "Bader charges", "method": {"name": "r²SCAN, with Bader's analysis of the density", "program": "our DFT code", "known_error": "In our tests on over 100 crystals, our DFT code's and VASP's mean charges of an element differed by 0.01 e in the median, and by about 0.3 e at most, in perchlorates, where our DFT code's match a calculation with all the electrons."}, "notes": ["A Bader charge is not an oxidation state: in a salt it's usually smaller, and in an alloy it also counts how the atoms share the space.", "Our own script averages the atoms' charges, and gives any maximum of the density on a bond between two like atoms of a non-metal or metalloid to those atoms.", "Electrons between the atoms, as in an electride, count as an atom's unless the density has a maximum there.", "The values leave out spin–orbit coupling."], "structure": {"cell": {"a": 3.826, "c": 10.919}, "sites": [["Th", "2a", 0, 0, 0], ["Pt", "4d", 0, 0.5, 0.25], ["B", "4e", 0, 0, 0.3635], ["C", "2b", 0, 0, 0.5]], "relaxed_in": "r²SCAN", "starting_structure": "a calculated one from the Materials Project"}, "values": {"mean_charges_e": {"Th": 2.11, "Pt": -0.68, "B": 0.91, "C": -2.57}, "mean_basin_volumes_Å3": {"Th": 19.5, "Pt": 18.0, "B": 5.2, "C": 14.1}}, "ground_state": {"method": "r²SCAN", "program": "our DFT code", "energy_above_hull_meV_per_atom": 33, "magnetic_order": "none"}, "run_times": {"this_property": ["Our DFT code, r²SCAN single point with Bader charges (6 atoms, 1,125 k-points): 12 s on 4 vCPUs (AMD EPYC)."]}}